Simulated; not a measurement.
{"film": "amorphous Al₂O₃", "guest": "Zr", "charge": "+4", "method": "Plane-wave PAW DFT in our DFT code, at Γ, in fixed periodic cells with one added atom of the guest. Many starts were proposed by a learned potential, and r²SCAN found every structure here, with a cutoff of 330 eV, coarse grids and a held total spin. Energies are single points at those structures, with a free spin and the program's search for lower electronic states, in r²SCAN, r²SCAN+rVV10 and PBEsol at 570 eV, and in HSE06 and DD-PBE0 at 510 eV. (The cutoffs are smooth, and the program's warnings quote their upper ends, 10% higher.) Another method may prefer another site, spin or path than r²SCAN's. DD-PBE0 is PBE0 with 1/ε∞ of exact exchange, here 0.36. A full shell with a wide gap was tested for a magnetic state only in r²SCAN. There is no spin–orbit coupling, and no thermal or zero-point term. A cell's highest filled and lowest empty Kohn–Sham levels are given where they lie at the guest, shifted for its images, which can put them outside the gap.", "cells": "The film is modelled by 6 periodic cells, with no surface, which were chosen from 8 for a low energy and a wide gap. First the learned potential PET-MAD-S 1.6 quenched them from the melt at a median rate of about 60 K/ps, with springs to keep hot anions from pairing. r²SCAN, in an earlier build of our DFT code, then aged each by keeping whichever of over 100 local disturbances lowered it, and r²SCAN+rVV10 relaxed it to zero stress. This record uses 4 of them.", "check_against_measurements": "This film and charge haven't been checked. In the method's main check, which it missed, singly charged ions' barriers in SiO₂ and As₂Se₃ were about a quarter too low. Six looser comparisons were from 56% too low to 31% too high, and four disputed or doubtful measurements were missed by factors of 2 to 9.", "known_errors": "Cells' barriers scatter by a median 21% of their mean. A missed chain leaves a barrier too high, and a missed site too low. Searched twice as hard from another seed, 11 barriers under 2.8 eV moved by a mean of 7% (37% at worst). Higher ones are usually too high: 11 moved by a mean of 12% (39% at worst), mostly downwards. The RPA, at r²SCAN's structures, differed from 113 full shells' barriers by a mean of 4%, and VASP's r²SCAN from 14 barriers by 1%. In cells four times as large, 9 barriers at charge +1 moved by a mean of 1.4%, and 3 other saddles weren't found again. Real films have rarer and deeper traps, and other defects, than a few small cells do.", "film_alone": {"atoms_in_a_cell": {"Al": 44, "O": 66}, "density_g_per_cm3": 3.18, "r²SCAN_permittivity_at_Γ_as_a_median_of_three_cells": {"static": 7.99, "optical": 2.79}, "gap_at_Γ_eV": {"r²SCAN": 4.46, "r²SCAN+rVV10": 4.38, "PBEsol": 3.7, "HSE06": 5.53, "DD-PBE0": 7.41}}, "definitions": "A cell's barrier is the highest top on the lowest chain of hops found that takes the guest from its lowest site to a site at least 10 Å away, and counts from the lowest site. The search, in r²SCAN, pulled the guest from the low sites in many directions, ran elastic bands between some of them, converged the saddles that mattered, and relaxed to both sides of each. The other methods were run only at the first site and r²SCAN's one or two highest tops, so they can miss their own highest. It's that atom's own barrier, with no field and no other defect. The charge is the whole cell's, and the barrier has no correction for its images. The film's strain energy is that of its atoms as they stand, with the guest taken away, over the untouched film. Its lasting change compares the last site with the first, each emptied and relaxed. Two of the film's atoms count as bonded up to 0.33 Å over their covalent radii's sum, unless both are Si, Ge, B or P and they share two or more N, O or C neighbours. A bond is listed as broken or made only if their distance also changes by over 0.5 Å, and a metal's contacts with metals, Si or Ge aren't listed.", "this_charge's_mean_energy_over_the_stablest_at_mid-gap_eV": {"r²SCAN": 0.0, "HSE06": 0.0}, "mean_barrier_eV": {"r²SCAN": 5.18, "r²SCAN+rVV10": 5.16, "PBEsol": 4.9, "HSE06": 5.2, "DD-PBE0": 5.31}, "methods_spread_percent_of_r²SCAN's": 8, "methods_agree_on_the_cells'_order": true, "rates": {"about": "log₁₀ of the rate a second of such a move, from each method's mean barrier, with an assumed prefactor of 10¹³ a second, no field, and the film and the charge unchanged. An error of 0.2 eV is 1.5 powers of ten at 400 °C.", "100 °C": {"r²SCAN": -57.0, "r²SCAN+rVV10": -56.7, "PBEsol": -53.2, "HSE06": -57.2, "DD-PBE0": -58.7, "r²SCAN's_slowest_and_fastest_cells": [-73.1, -45.6]}, "400 °C": {"r²SCAN": -25.8, "r²SCAN+rVV10": -25.6, "PBEsol": -23.7, "HSE06": -25.9, "DD-PBE0": -26.8, "r²SCAN's_slowest_and_fastest_cells": [-34.7, -19.5]}}, "by_cell": {"cell 1": {"search": "21 paths that a learned potential proposed, 541 pulls and 22 bands met 281 sites and 94 converged saddles, in 26,095 force calls, of which the last 5,002 gained little or nothing. It had gone on from a lower site that was found after it first ended.", "barrier_eV": {"r²SCAN": 4.34, "r²SCAN+rVV10": 4.33, "PBEsol": 3.95, "HSE06": 4.24, "DD-PBE0": 4.27}, "r²SCAN": {"lowest_site": {"film's_bonds_changed": {"broken": {"Al–O": 10}, "made": {"Al–O": 7}}, "guest's_Bader_charge_e": 2.64, "cell's_moment_μB": 0, "film's_strain_energy_eV": 9.9}, "highest_top": {"distance_from_the_lowest_site_Å": 4.7, "film's_bonds_changed_since_then": {"broken": {"Al–O": 12}, "made": {"Al–O": 14}}, "guest's_Bader_charge_e": 2.66, "cell's_moment_μB": 0, "highest_filled_level": {"over_the_film's_valence_edge_eV": -1.55, "share_on_the_guest": 0.01}, "lowest_empty_level": {"over_the_film's_valence_edge_eV": 2.28, "share_on_the_guest": 0.6}, "film's_strain_energy_eV": 11.28}, "hops": [{"neighbours_at_the_top_Å": "O 1.97, O 2.00, O 2.10, O 2.27, O 2.48, O 2.72, O 2.99", "neighbours_there_Å": "O 1.99, O 2.09, O 2.11, O 2.24, O 2.30, O 2.40, O 2.73", "guest_moves_Å": 2.4, "film's_largest_move_Å": 1.8, "lesser_sites_passed": 7}, {"neighbours_there_Å": "O 2.01, O 2.02, O 2.15, O 2.20, O 2.39, O 2.41, O 2.48, O 2.92", "guest_moves_Å": 3.7, "film's_largest_move_Å": 0.7, "lesser_sites_passed": 3}, {"guest_moves_Å": 2.3, "film's_largest_move_Å": 0.8, "lesser_sites_passed": 2}, {"neighbours_at_the_top_Å": "O 1.96, O 2.16, O 2.16, O 2.24, O 2.29, O 2.49, O 2.73", "neighbours_there_Å": "O 2.05, O 2.08, O 2.13, O 2.17, O 2.23, O 2.31, O 2.38", "guest_moves_Å": 1.7, "film's_largest_move_Å": 1.3}, {"neighbours_at_the_top_Å": "O 1.98, O 2.13, O 2.14, O 2.17, O 2.21, O 2.26", "neighbours_there_Å": "O 2.03, O 2.04, O 2.06, O 2.13, O 2.14, O 2.15", "guest_moves_Å": 2.9, "film's_largest_move_Å": 2.2, "lesser_sites_passed": 6}, {"neighbours_at_the_top_Å": "O 2.03, O 2.04, O 2.05, O 2.17, O 2.19, O 2.20, O 2.84", "neighbours_there_Å": "O 2.02, O 2.03, O 2.05, O 2.09, O 2.20, O 2.24", "guest_moves_Å": 1.3, "film's_largest_move_Å": 1.8, "lesser_sites_passed": 1}], "film's_bonds_changed_at_the_end": {"broken": {"Al–O": 19}, "made": {"Al–O": 16}}, "lasting_change_in_the_film_eV": 4.17}}, "cell 2": {"search": "6 paths that a learned potential proposed, 269 pulls and 14 bands met 238 sites and 57 converged saddles, in 18,465 force calls, of which the last 2,697 gained little or nothing.", "barrier_eV": {"r²SCAN": 5.38, "r²SCAN+rVV10": 5.37, "PBEsol": 5.37, "HSE06": 5.51, "DD-PBE0": 5.62}, "r²SCAN": {"lowest_site": {"film's_bonds_changed": {"broken": {"Al–O": 8}, "made": {"Al–O": 7}}, "neighbours_Å": "O 1.97, O 2.00, O 2.13, O 2.14, O 2.24, O 2.31, O 2.84", "guest's_Bader_charge_e": 2.67, "cell's_moment_μB": 0, "film's_strain_energy_eV": 9.12}, "highest_top": {"distance_from_the_lowest_site_Å": 7.9, "film's_bonds_changed_since_then": {"broken": {"Al–O": 34}, "made": {"Al–O": 30}}, "neighbours_Å": "O 1.96, O 2.06, O 2.08, O 2.18, O 2.19, O 2.60, O 2.73, O 2.93", "guest's_Bader_charge_e": 2.64, "cell's_moment_μB": 0, "lowest_empty_level": {"over_the_film's_valence_edge_eV": 2.12, "share_on_the_guest": 0.61}, "film's_strain_energy_eV": 12.22}, "hops": [{"top_eV": 5.19, "neighbours_at_the_top_Å": "O 1.93, O 2.13, O 2.19, O 2.34, O 2.40, O 2.45, O 2.64, O 2.66", "next_site_eV": 2.4, "neighbours_there_Å": "O 2.03, O 2.09, O 2.11, O 2.21, O 2.30, O 2.30, O 2.44", "guest_moves_Å": 4.2, "film's_largest_move_Å": 2.0, "lesser_sites_passed": 4}, {"top_eV": 5.2, "next_site_eV": 1.9, "neighbours_there_Å": "O 1.95, O 2.13, O 2.14, O 2.15, O 2.21, O 2.34, O 2.45", "guest_moves_Å": 2.6, "film's_largest_move_Å": 2.1, "lesser_sites_passed": 5}, {"top_is": "the highest point of a pull or a band, as no saddle converged", "neighbours_at_the_top_Å": "O 1.97, O 2.00, O 2.06, O 2.10, O 2.27, O 2.47, O 2.93", "next_site_eV": 1.85, "neighbours_there_Å": "O 1.95, O 2.13, O 2.17, O 2.17, O 2.21, O 2.32, O 2.43", "guest_moves_Å": 0.1, "film's_largest_move_Å": 0.3}, {"top_eV": 4.93, "top_is": "the highest point of a pull or a band, as no saddle converged", "next_site_eV": 0.35, "guest_moves_Å": 0.4, "film's_largest_move_Å": 1.4}, {"top_eV": 5.38, "neighbours_at_the_top_Å": "O 1.96, O 2.06, O 2.08, O 2.18, O 2.19, O 2.60, O 2.73, O 2.93", "next_site_eV": 1.25, "guest_moves_Å": 5.0, "film's_largest_move_Å": 2.4, "lesser_sites_passed": 12}, {"top_eV": 3.99, "neighbours_at_the_top_Å": "O 1.98, O 2.04, O 2.10, O 2.12, O 2.24, O 2.82", "next_site_eV": 3.98, "guest_moves_Å": 0.6, "film's_largest_move_Å": 1.5}], "film's_bonds_changed_at_the_end": {"broken": {"Al–O": 35}, "made": {"Al–O": 28}}, "lasting_change_in_the_film_eV": 1.55}}, "cell 3": {"search": "10 paths that a learned potential proposed, 523 pulls and 20 bands met 333 sites and 63 converged saddles, in 28,660 force calls, of which the last 5,183 gained little or nothing. It had gone on from a lower site that was found after it first ended.", "barrier_eV": {"r²SCAN": 6.37, "r²SCAN+rVV10": 6.31, "PBEsol": 5.74, "HSE06": 6.51, "DD-PBE0": 6.86}, "r²SCAN": {"lowest_site": {"film's_bonds_changed": {"broken": {"Al–O": 15}, "made": {"Al–O": 13}}, "neighbours_Å": "O 1.97, O 2.04, O 2.23, O 2.23, O 2.26, O 2.39, O 2.46, O 2.49", "guest's_Bader_charge_e": 2.68, "cell's_moment_μB": 0, "film's_strain_energy_eV": 8.79, "atoms_within_3.6_Å_of_the_guest_xyz": "O 0.47 1.88 -0.37; O -1.06 -0.73 -1.58; O 1.80 0.04 1.32; O 0.69 -2.11 0.25; O 1.45 -0.40 -1.69; O -0.45 -1.08 2.09; O -2.43 0.21 0.27; O -0.85 1.54 1.75; Al 1.50 -1.66 1.78; Al -2.54 -1.15 -0.77; Al 0.13 -0.90 -2.93; Al 0.42 2.85 1.23; Al -0.61 0.37 3.07; Al -2.58 1.63 1.20; Al 1.22 -2.89 -1.19; Al -1.47 -2.52 1.71; Al 1.89 2.73 -1.13; Al 3.41 0.45 0.70; O -2.42 -2.58 0.23"}, "highest_top": {"distance_from_the_lowest_site_Å": 2.1, "film's_bonds_changed_since_then": {"broken": {"Al–O": 9}, "made": {"Al–O": 9}}, "neighbours_Å": "O 1.98, O 2.05, O 2.18, O 2.23, O 2.37, O 2.52, O 2.89, O 3.00", "guest's_Bader_charge_e": 2.65, "cell's_moment_μB": 0, "lowest_empty_level": {"over_the_film's_valence_edge_eV": 2.55, "share_on_the_guest": 0.63}, "film's_strain_energy_eV": 12.45}, "hops": [{"top_eV": 6.37, "neighbours_at_the_top_Å": "O 1.98, O 2.05, O 2.18, O 2.23, O 2.37, O 2.52, O 2.89, O 3.00", "next_site_eV": 2.58, "neighbours_there_Å": "O 1.99, O 2.06, O 2.06, O 2.15, O 2.23, O 2.60, O 2.76, O 2.77", "guest_moves_Å": 4.2, "film's_largest_move_Å": 1.7, "lesser_sites_passed": 3}, {"top_eV": 4.49, "top_is": "the highest point of a pull or a band, as no saddle converged", "next_site_eV": 2.64, "neighbours_there_Å": "O 1.97, O 2.06, O 2.09, O 2.14, O 2.28, O 2.37, O 2.52", "guest_moves_Å": 1.3, "film's_largest_move_Å": 1.0}, {"top_eV": 4.13, "top_is": "the highest point of a pull or a band, as no saddle converged", "neighbours_at_the_top_Å": "O 1.96, O 1.97, O 2.00, O 2.14, O 2.39, O 2.73, O 2.82, O 2.84", "next_site_eV": 1.82, "neighbours_there_Å": "O 2.02, O 2.11, O 2.14, O 2.15, O 2.20, O 2.47, O 2.48", "guest_moves_Å": 2.0, "film's_largest_move_Å": 1.6, "lesser_sites_passed": 2}, {"top_eV": 4.74, "next_site_eV": 3.6, "guest_moves_Å": 2.9, "film's_largest_move_Å": 1.5, "lesser_sites_passed": 4}, {"top_eV": 5.26, "top_is": "the highest point of a pull or a band, as no saddle converged", "next_site_eV": 2.04, "neighbours_there_Å": "O 2.04, O 2.11, O 2.11, O 2.14, O 2.16, O 2.33, O 2.45, O 2.72", "guest_moves_Å": 0.5, "film's_largest_move_Å": 1.2}, {"top_eV": 5.36, "next_site_eV": 4.68, "neighbours_there_Å": "O 1.96, O 2.07, O 2.09, O 2.18, O 2.27, O 2.27, O 2.81", "guest_moves_Å": 2.3, "film's_largest_move_Å": 1.1, "lesser_sites_passed": 1}], "film's_bonds_changed_at_the_end": {"broken": {"Al–O": 18}, "made": {"Al–O": 23}}, "lasting_change_in_the_film_eV": 0.14}}, "cell 4": {"search": "11 paths that a learned potential proposed, 420 pulls and 11 bands met 197 sites and 59 converged saddles, in 17,910 force calls, of which the last 4,611 gained little or nothing. It had gone on from a lower site that was found after it first ended.", "barrier_eV": {"r²SCAN": 4.62, "r²SCAN+rVV10": 4.62, "PBEsol": 4.54, "HSE06": 4.54, "DD-PBE0": 4.47}, "r²SCAN": {"lowest_site": {"film's_bonds_changed": {"broken": {"Al–O": 17}, "made": {"Al–O": 18}}, "neighbours_Å": "O 2.10, O 2.10, O 2.12, O 2.13, O 2.34, O 2.41, O 2.94", "guest's_Bader_charge_e": 2.74, "cell's_moment_μB": 0, "lowest_empty_level": {"over_the_film's_valence_edge_eV": 2.19, "share_on_the_guest": 0.64}, "film's_strain_energy_eV": 8.51, "atoms_within_3.6_Å_of_the_guest_xyz": "O 0.26 -1.90 0.85; O -0.33 0.49 2.01; O -1.89 -0.89 -0.35; O 1.89 -0.13 -0.98; O -1.05 0.91 -1.88; O 0.64 2.29 0.39; O 2.12 -0.42 1.99; Al -0.33 2.28 1.89; Al -2.61 0.25 -1.50; Al 1.82 -1.38 -2.29; O 0.74 -2.71 -1.78; Al 0.71 -0.35 3.28; Al 1.96 -2.17 1.69; Al 3.34 0.96 -0.66; Al -0.64 -2.77 2.19"}, "highest_top": {"distance_from_the_lowest_site_Å": 1.9, "film's_bonds_changed_since_then": {"broken": {"Al–O": 18}, "made": {"Al–O": 16}}, "neighbours_Å": "O 2.05, O 2.07, O 2.11, O 2.12, O 2.18, O 2.23, O 2.38", "guest's_Bader_charge_e": 2.62, "cell's_moment_μB": 0, "lowest_empty_level": {"over_the_film's_valence_edge_eV": 1.69, "share_on_the_guest": 0.59}, "film's_strain_energy_eV": 10.14}, "hops": [{"top_eV": 2.91, "neighbours_at_the_top_Å": "O 1.95, O 2.03, O 2.15, O 2.16, O 2.37, O 2.86", "next_site_eV": 1.41, "neighbours_there_Å": "O 2.07, O 2.09, O 2.13, O 2.19, O 2.19, O 2.30, O 2.73", "guest_moves_Å": 1.7, "film's_largest_move_Å": 2.2, "lesser_sites_passed": 4}, {"neighbours_at_the_top_Å": "O 2.08, O 2.12, O 2.14, O 2.16, O 2.18, O 2.26, O 2.72", "next_site_eV": 1.75, "guest_moves_Å": 0.3, "film's_largest_move_Å": 2.0, "lesser_sites_passed": 2}, {"top_eV": 4.62, "neighbours_at_the_top_Å": "O 2.05, O 2.07, O 2.11, O 2.12, O 2.18, O 2.23, O 2.38", "next_site_eV": 2.62, "neighbours_there_Å": "O 1.95, O 2.02, O 2.08, O 2.15, O 2.19, O 2.19", "guest_moves_Å": 4.7, "film's_largest_move_Å": 2.4, "lesser_sites_passed": 5}, {"top_eV": 4.52, "neighbours_at_the_top_Å": "O 1.93, O 2.01, O 2.04, O 2.19, O 2.58, O 2.71, O 2.83, O 2.89", "next_site_eV": 2.47, "guest_moves_Å": 2.8, "film's_largest_move_Å": 1.6, "lesser_sites_passed": 3}, {"top_eV": 3.71, "top_is": "a site with next to no barrier beside it", "neighbours_at_the_top_Å": "O 1.90, O 2.01, O 2.14, O 2.20, O 2.36, O 2.49", "neighbours_there_Å": "O 1.98, O 2.03, O 2.07, O 2.11, O 2.23, O 2.51, O 2.79", "guest_moves_Å": 3.1, "film's_largest_move_Å": 1.9, "lesser_sites_passed": 5}, {"top_eV": 3.63, "next_site_eV": 2.24, "neighbours_there_Å": "O 1.96, O 2.00, O 2.00, O 2.12, O 2.34, O 2.58, O 2.58", "guest_moves_Å": 2.5, "film's_largest_move_Å": 1.6, "lesser_sites_passed": 1}], "film's_bonds_changed_at_the_end": {"broken": {"Al–O": 20}, "made": {"Al–O": 18}}, "lasting_change_in_the_film_eV": -0.01}}}, "doubts": ["Some of these results are doubtful; see the notes after them."], "notes_on_the_results": {"doubts": ["In cell 1 the guest leaves the film damaged, so a lower way probably exists, which may be a collective one.", "In cell 2 the guest leaves the film damaged, so a lower way probably exists, which may be a collective one.", "In the single step over the highest top in cell 4, one of the film's atoms moves 1.4 Å, and the guest only 0.4 Å. That may be what frees the guest, or a lower chain may avoid it."]}, "run_times": ["further relaxations at one charge, in r²SCAN at the searches' cutoff, in our DFT code, 4 runs (111 atoms): 55 to 74 s each on one H100.", "a stretch of the search for hops, in r²SCAN at the searches' cutoff, in our DFT code, 14 runs (111 atoms): 264 to 1,111 s each on one H100.", "searches for saddles and their ends with a learned potential, and not DFT, 14 runs (111 atoms): 305 to 903 s each on one shared H100.", "saddles from proposed paths, in r²SCAN at the searches' cutoff, in our DFT code, 7 runs (111 atoms): 64 to 190 s each on one H100.", "bands that could complete a lower chain, in r²SCAN at the searches' cutoff, in our DFT code, 3 runs (111 atoms): 29 to 47 s each on one H100.", "relaxations of the film with the guest taken out, in r²SCAN at the searches' cutoff, in our DFT code, 7 runs (110 atoms): 153 to 559 s each on 4 vCPUs (AMD EPYC 9755).", "single points in r²SCAN, with the search for lower states, in our DFT code, 19 runs (110 to 111 atoms): 67 to 408 s each on 8 vCPUs (AMD EPYC 9755).", "single points in r²SCAN, then r²SCAN+rVV10, then PBEsol, with the search for lower states, in our DFT code, 11 runs (111 atoms): 82 to 131 s each on 8 vCPUs (AMD EPYC 9755).", "single points in HSE06, then DD-PBE0, with the search for lower states, in our DFT code, 8 runs (111 atoms): 13 to 20 s each on one H100.", "single points in HSE06, then DD-PBE0, with the search for lower states, in our DFT code, 3 runs (111 atoms): 149 to 191 s each on 16 vCPUs (AMD EPYC 9755)."]}